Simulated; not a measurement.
{"formula": "RbCuCdS2", "space_group": "Cmme", "property": "electric field gradients and quadrupole couplings", "method": {"name": "r²SCAN+rVV10", "program": "dft", "known_error": "In our tests on 74 crystals, 83 quadrupole couplings of various elements lay typically 10% from the measured ones, and within 25% four times in five, though small ones can be far off."}, "notes": ["The gradients are for atoms at rest. Vzz is the tensor's principal value of largest size. A coupling is the size of eQVzz/h, for the isotope's tabulated quadrupole moment Q (Stone, IAEA, INDC(NDS)-0833, 2021).", "The remaining notes are on the crystal's structure and ground state.", "r²SCAN+rVV10 puts Cu's and Ag's filled d levels too high, so such a compound's gap is typically 0.6 to 1.1 eV too narrow, and can close."], "caution": "The crystal's structure or ground state is in some doubt; see the notes after the results.", "values": {"sites": {"Rb": {"Vzz_1e21_V_per_m2": 3.08, "asymmetry": 0.58, "isotope": "87Rb", "quadrupole_coupling_size_MHz": 9.94, "highest_NQR_line_MHz": 5.24}, "Cu": {"Vzz_1e21_V_per_m2": -11.3, "asymmetry": 0.32, "Vzz_axis": "towards a neighbouring S", "isotope": "63Cu", "quadrupole_coupling_size_MHz": 60.0, "highest_NQR_line_MHz": 30.5}, "Cd": {"Vzz_1e21_V_per_m2": 3.4, "asymmetry": 0.2}, "S": {"Vzz_1e21_V_per_m2": 2.28, "asymmetry": 0.31, "isotope": "33S", "quadrupole_coupling_size_MHz": 3.83, "highest_NQR_line_MHz": 1.95}}}, "structure": {"cell": {"a": 6.392, "b": 13.908, "c": 5.556}, "sites": [["Rb", "4g", 0, 0.25, 0.2414], ["Cu", "4c", 0, 0, 0], ["Cd", "4b", 0.25, 0, 0.5], ["S", "8m", 0, 0.112, 0.7364]], "relaxed_in": "r²SCAN+rVV10", "starting_structure": "a calculated one from the Alexandria database"}, "ground_state": {"method": "r²SCAN+rVV10", "program": "dft", "energy_above_hull_meV_per_atom": 15, "magnetic_order": "none"}, "notes_on_the_results": {"notes": ["By Löwdin's projections, Cu's d orbitals hold 9.78 electrons, and dxy + dx²−y² − (dxz + dyz)/2 − dz² is +0.17, with z along the axis of Vzz. These counts move charge from anions to cations, so they compare only between sites with like neighbours, and to about 0.03 electron. A positive imbalance makes Vzz more positive, but uneven p orbitals, which aren't counted, often outweigh it.", "The remaining notes are on the crystal's structure and ground state.", "The crystal's relaxation moved far from the starting structure.", "The crystal's relaxation began in space group P2/c with 10 atoms in the primitive cell, and ended within 0.03 Å of the higher symmetry of space group Cmme."]}, "run_times": {"this_property": ["r²SCAN+rVV10 single point with electric field gradients (10 atoms, 160 k-points): 12 s on 16 vCPUs (Intel Xeon).", "r²SCAN+rVV10 single point (10 atoms, 160 k-points): 30 s on 16 vCPUs (Intel Xeon).", "Together these used 11 vCPU-minutes."]}}